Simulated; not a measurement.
{"formula": "WOBr4", "space_group": "I4/m", "property": "spin–orbit splittings at the band edges", "method": {"name": "r²SCAN with spin–orbit coupling", "program": "dft", "known_error": "In our tests on 11 semiconductors with no atom heavier than tellurium, r²SCAN's split-off energies were typically 5% under the measured ones (in Carrier and Wei, arXiv:cond-mat/0403409), while its gaps are usually too narrow, and its spin splittings have had only one test against measurement (Sakano et al., arXiv:1205.3005)."}, "notes": ["The bands, and so the gap, were made self-consistent with spin–orbit coupling, with no atom moved.", "The crystal has an inversion, which with time reversal keeps every level twofold, so no band's spins are split.", "The remaining notes are on the crystal's structure and ground state.", "The gap of a halide in r²SCAN+rVV10 is typically 25 to 35% too narrow, by our tests.", "With spin–orbit coupling a gap in r²SCAN+rVV10 is usually too narrow, so it needn't be nearer the real one than the gap without."], "structure": {"cell": {"a": 9.1, "c": 3.759}, "sites": [["W", "2a", 0, 0, 0], ["O", "2b", 0, 0, 0.5], ["Br", "8h", 0.0717, 0.2608, 0]], "relaxed_in": "r²SCAN+rVV10", "starting_structure": "a calculated one from the Alexandria database"}, "values": {"r²SCAN_gap_without_the_coupling_eV": 1.2, "r²SCAN_gap_with_the_coupling_eV": 0.96, "valence_top_at": "Γ", "conduction_bottom_at": "Γ", "valence_spin_splitting_meV": 0, "valence_spin_splitting_coefficient_α_eV_Å": 0, "conduction_spin_splitting_meV": 0, "conduction_spin_splitting_coefficient_α_eV_Å": 0}, "ground_state": {"method": "r²SCAN+rVV10", "program": "dft", "energy_above_hull_meV_per_atom": 6, "magnetic_order": "none"}, "notes_on_the_results": {"notes": ["Without the coupling, the conduction edge at Γ has three levels within 301 meV. With it, the second pair of levels there lies 272 meV higher than the first, and the third 612 meV higher. The closest fit to one threefold level has a split-off energy of 420 meV, with the reverse of the coupling's sign in p orbitals. That doesn't count as a value, since levels so far apart may be unrelated, and fit by chance.", "Without the coupling, the valence edge isn't a threefold level that lies clear of the other bands, so it gets no split-off energy.", "The remaining notes are on the crystal's structure and ground state.", "The crystal lies 6 meV per atom above another structure of this formula, one from the Materials Project in space group I4."]}, "run_times": {"this_property": ["r²SCAN single point, 2 runs (6 atoms): 6 s (81 k-points) and 10 s (320 k-points) on 4 vCPUs (Intel Xeon).", "r²SCAN single point with band energies, 2 runs (6 atoms, 81 k-points): 7 s (bands at 16 k-points) and 10 s (bands at 79 k-points) on 4 vCPUs (Intel Xeon).", "r²SCAN+SOC single point with band energies (6 atoms, 81 k-points, with a search for the band edges over many further k-points): 7 s on 16 vCPUs (Intel Xeon).", "Together these used 4.1 vCPU-minutes."]}}